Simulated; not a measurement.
{"series": "Crystals of MI2", "what_changes": "the metal M, or the crystal's form", "about": "These values are gathered from the members' own records, and the series may have further members that aren't given here. A pair of members is compared in the methods that have both. The methods disagree on it if two put it in opposite orders, each by more than any stated margin, and it's otherwise too close to tell if one is within that margin. Signs are counted likewise. A percentage is null where the mean size is within the margin. Agreement between methods doesn't show that they're right.", "quantities": [{"quantity": "the static energy of sublimation, in kJ/mol", "methods_and_checks": ["Plane-wave PAW DFT in VASP 6.6.1, at 520 eV, without spin–orbit coupling. rev-vdW-DF2 relaxed the crystal, with its cell and in its starting symmetry unless a mode at Γ proved clearly unstable, and the free molecule. r²SCAN-D4, r²SCAN+rVV10 and, in all but the dearest crystals, PBE0-D4 are single points on those structures. The compound is taken to stay this crystal and to evaporate whole: melting, other crystal forms, the loss of a ligand and decomposition weren't calculated, so a value doesn't show that it can be sublimed. In a check against measurements, rev-vdW-DF2 met our marks for enthalpies and temperatures, but missed our mark for changes between like compounds. They're mostly halides, carbonyls, cyclopentadienyls and β-diketonates, with no amide or alkoxide. Some vibrations, single points and gases' shapes were redone after its first scores. On 69 measured crystals the enthalpy's mean error was 13% in rev-vdW-DF2, 13% in r²SCAN-D4, 19% in r²SCAN+rVV10 and 11% in PBE0-D4, with biases of +8%, +3%, +17% and +3%. Part of that is the measurements', as two of one compound differ by 13% on average, in the 39 that have several. In rev-vdW-DF2 the change between 92 like pairs was off by 14 kJ/mol (81% of its mean size), with the right sign in 40 of the 53 changes of 10 kJ/mol or more. On 29, the kelvins at which a measured pressure is reached were off by 8%, 12%, 8% and 12%, in that order of methods, and the pressures by a mean 1.0, 1.6, 1.0 and 1.7 powers of ten. For the 16 metal-organics, hypothetical packings included, log10 of the calculated pressure over the measured one averaged +1.2, +1.9, +0.1 and +2.4, and 9 M(acac)3's entropies of sublimation were 12 to 20% too high, which r²SCAN+rVV10's high enthalpies offset. Hypothetical packings were off by 24% in 25 enthalpies and 15% in 6 temperatures, in rev-vdW-DF2. The worst temperature, ZrBr4's, was off by -44%."], "members": [{"member": "CdI2 in P-3m1, COD 1539851", "note": "Its crystal is joined without end, and has no separate molecules. The series' name and static energies go by its monomer. A second DFT program, our DFT code, repeated 44 early crystals' static energies on the same structures. It differed by a mean 1.5% in r²SCAN+rVV10, but was always lower in rev-vdW-DF2: by 4 to 7% for compounds with carbon, and by up to 18% for halides.", "rev-vdW-DF2": 137.5, "r²SCAN-D4": 140.8, "r²SCAN+rVV10": 154.1, "PBE0-D4": 161.2}, {"member": "CdI2 in P3m1, COD 1541746", "note": "Its crystal is joined without end, and has no separate molecules. The series' name and static energies go by its monomer. A second DFT program, our DFT code, repeated 44 early crystals' static energies on the same structures. It differed by a mean 1.5% in r²SCAN+rVV10, but was always lower in rev-vdW-DF2: by 4 to 7% for compounds with carbon, and by up to 18% for halides.", "rev-vdW-DF2": 137.7, "r²SCAN-D4": 140.9, "r²SCAN+rVV10": 154.2, "PBE0-D4": 161.5}, {"member": "CdI2 in P3m1, COD 2106203", "note": "Its crystal is joined without end, and has no separate molecules. The series' name and static energies go by its monomer. A second DFT program, our DFT code, repeated 44 early crystals' static energies on the same structures. It differed by a mean 1.5% in r²SCAN+rVV10, but was always lower in rev-vdW-DF2: by 4 to 7% for compounds with carbon, and by up to 18% for halides.", "rev-vdW-DF2": 137.7, "r²SCAN-D4": 140.9, "r²SCAN+rVV10": 154.3, "PBE0-D4": 161.4}, {"member": "CdI2 in P3m1, COD 2106204", "note": "Its crystal is joined without end, and has no separate molecules. The series' name and static energies go by its monomer. A second DFT program, our DFT code, repeated 44 early crystals' static energies on the same structures. It differed by a mean 1.5% in r²SCAN+rVV10, but was always lower in rev-vdW-DF2: by 4 to 7% for compounds with carbon, and by up to 18% for halides.", "rev-vdW-DF2": 137.7, "r²SCAN-D4": 140.9, "r²SCAN+rVV10": 154.3, "PBE0-D4": 161.4}, {"member": "CdI2 in P3m1, COD 2106205", "note": "Its crystal is joined without end, and has no separate molecules. The series' name and static energies go by its monomer. A second DFT program, our DFT code, repeated 44 early crystals' static energies on the same structures. It differed by a mean 1.5% in r²SCAN+rVV10, but was always lower in rev-vdW-DF2: by 4 to 7% for compounds with carbon, and by up to 18% for halides.", "rev-vdW-DF2": 137.7, "r²SCAN-D4": 140.9, "r²SCAN+rVV10": 154.2, "PBE0-D4": 161.4}, {"member": "HgI2 in Cmc2_1, COD 1535615", "note": "A second DFT program, our DFT code, repeated 44 early crystals' static energies on the same structures. It differed by a mean 1.5% in r²SCAN+rVV10, but was always lower in rev-vdW-DF2: by 4 to 7% for compounds with carbon, and by up to 18% for halides.", "rev-vdW-DF2": 87.0, "r²SCAN-D4": 76.9, "r²SCAN+rVV10": 89.9, "PBE0-D4": 96.6}, {"member": "HgI2 in I4_1/acd, COD 2103471", "note": "Its crystal is joined without end, and has no separate molecules. The series' name and static energies go by its monomer. A second DFT program, our DFT code, repeated 44 early crystals' static energies on the same structures. It differed by a mean 1.5% in r²SCAN+rVV10, but was always lower in rev-vdW-DF2: by 4 to 7% for compounds with carbon, and by up to 18% for halides.", "rev-vdW-DF2": 87.5, "r²SCAN-D4": 76.8, "r²SCAN+rVV10": 88.3, "PBE0-D4": 99.2}, {"member": "HgI2 in I4_1/amd, COD 2103469", "note": "Its crystal is joined without end, and has no separate molecules. The series' name and static energies go by its monomer. A second DFT program, our DFT code, repeated 44 early crystals' static energies on the same structures. It differed by a mean 1.5% in r²SCAN+rVV10, but was always lower in rev-vdW-DF2: by 4 to 7% for compounds with carbon, and by up to 18% for halides.", "rev-vdW-DF2": 86.2, "r²SCAN-D4": 76.0, "r²SCAN+rVV10": 87.3, "PBE0-D4": 98.2}, {"member": "HgI2 in P4_2/nmc, COD 1541068", "note": "Its crystal is joined without end, and has no separate molecules. The series' name and static energies go by its monomer. The relaxed volume is unusually far from the measured one. A second DFT program, our DFT code, repeated 44 early crystals' static energies on the same structures. It differed by a mean 1.5% in r²SCAN+rVV10, but was always lower in rev-vdW-DF2: by 4 to 7% for compounds with carbon, and by up to 18% for halides.", "rev-vdW-DF2": 89.5, "r²SCAN-D4": 79.0, "r²SCAN+rVV10": 90.4, "PBE0-D4": 101.1}, {"member": "HgI2 in P4_2/nmc, COD 2103470", "note": "Its crystal is joined without end, and has no separate molecules. The series' name and static energies go by its monomer. One k-point may be too few for the crystal's vibrations (its gap is 2.0 eV, and their cell has forces of up to 0.08 eV/Å), so the entropy and its lowest modes are less sure. A second DFT program, our DFT code, repeated 44 early crystals' static energies on the same structures. It differed by a mean 1.5% in r²SCAN+rVV10, but was always lower in rev-vdW-DF2: by 4 to 7% for compounds with carbon, and by up to 18% for halides.", "rev-vdW-DF2": 89.2, "r²SCAN-D4": 78.3, "r²SCAN+rVV10": 89.9, "PBE0-D4": 100.6}], "agreement": {"margin": 2.0, "all methods": {"on_each_member's_sign": {"agree": 10, "disagree": 0}, "on_each_pair's_order": {"agree": 27, "disagree": 0, "too_close_to_tell": 18}}, "r²SCAN-D4 against rev-vdW-DF2": {"on_each_member's_sign": {"agree": 10, "disagree": 0}, "on_each_pair's_order": {"agree": 28, "disagree": 0, "too_close_to_tell": 17}, "mean_difference": -3.63, "mean_absolute_difference_as_percent_of_the_mean_size": 6.1, "mean_absolute_difference_in_changes_between_members_as_percent_of_their_mean_size": 27.5}, "r²SCAN+rVV10 against rev-vdW-DF2": {"on_each_member's_sign": {"agree": 10, "disagree": 0}, "on_each_pair's_order": {"agree": 27, "disagree": 0, "too_close_to_tell": 18}, "mean_difference": 8.92, "mean_absolute_difference_as_percent_of_the_mean_size": 7.9, "mean_absolute_difference_in_changes_between_members_as_percent_of_their_mean_size": 31.0}, "PBE0-D4 against rev-vdW-DF2": {"on_each_member's_sign": {"agree": 10, "disagree": 0}, "on_each_pair's_order": {"agree": 29, "disagree": 0, "too_close_to_tell": 16}, "mean_difference": 17.5, "mean_absolute_difference_as_percent_of_the_mean_size": 15.5, "mean_absolute_difference_in_changes_between_members_as_percent_of_their_mean_size": 25.5}}}, {"quantity": "the temperature at which the crystal's vapour pressure is 133 Pa, in K", "methods_and_checks": ["Plane-wave PAW DFT in VASP 6.6.1, at 520 eV, without spin–orbit coupling. rev-vdW-DF2 relaxed the crystal, with its cell and in its starting symmetry unless a mode at Γ proved clearly unstable, and the free molecule. r²SCAN-D4, r²SCAN+rVV10 and, in all but the dearest crystals, PBE0-D4 are single points on those structures. The compound is taken to stay this crystal and to evaporate whole: melting, other crystal forms, the loss of a ligand and decomposition weren't calculated, so a value doesn't show that it can be sublimed. Every method shares rev-vdW-DF2's harmonic vibrations. The crystal has no thermal expansion or disorder, which overstates the entropy of sublimation and the pressure. The gas is ideal, with one conformer and any mirror image. Above its melting point the real pressure is the liquid's, which is lower. In a check against measurements, rev-vdW-DF2 met our marks for enthalpies and temperatures, but missed our mark for changes between like compounds. They're mostly halides, carbonyls, cyclopentadienyls and β-diketonates, with no amide or alkoxide. Some vibrations, single points and gases' shapes were redone after its first scores. On 69 measured crystals the enthalpy's mean error was 13% in rev-vdW-DF2, 13% in r²SCAN-D4, 19% in r²SCAN+rVV10 and 11% in PBE0-D4, with biases of +8%, +3%, +17% and +3%. Part of that is the measurements', as two of one compound differ by 13% on average, in the 39 that have several. In rev-vdW-DF2 the change between 92 like pairs was off by 14 kJ/mol (81% of its mean size), with the right sign in 40 of the 53 changes of 10 kJ/mol or more. On 29, the kelvins at which a measured pressure is reached were off by 8%, 12%, 8% and 12%, in that order of methods, and the pressures by a mean 1.0, 1.6, 1.0 and 1.7 powers of ten. For the 16 metal-organics, hypothetical packings included, log10 of the calculated pressure over the measured one averaged +1.2, +1.9, +0.1 and +2.4, and 9 M(acac)3's entropies of sublimation were 12 to 20% too high, which r²SCAN+rVV10's high enthalpies offset. Hypothetical packings were off by 24% in 25 enthalpies and 15% in 6 temperatures, in rev-vdW-DF2. The worst temperature, ZrBr4's, was off by -44%."], "members": [{"member": "CdI2 in P-3m1, COD 1539851", "note": "Its crystal is joined without end, and has no separate molecules. The series' name and static energies go by its monomer. A second DFT program, our DFT code, repeated 44 early crystals' static energies on the same structures. It differed by a mean 1.5% in r²SCAN+rVV10, but was always lower in rev-vdW-DF2: by 4 to 7% for compounds with carbon, and by up to 18% for halides.", "rev-vdW-DF2": 616.0, "r²SCAN-D4": 631.0, "r²SCAN+rVV10": 694.0, "PBE0-D4": 729.0}, {"member": "CdI2 in P3m1, COD 2106203", "note": "Its crystal is joined without end, and has no separate molecules. The series' name and static energies go by its monomer. A second DFT program, our DFT code, repeated 44 early crystals' static energies on the same structures. It differed by a mean 1.5% in r²SCAN+rVV10, but was always lower in rev-vdW-DF2: by 4 to 7% for compounds with carbon, and by up to 18% for halides.", "rev-vdW-DF2": 615.0, "r²SCAN-D4": 630.0, "r²SCAN+rVV10": 694.0, "PBE0-D4": 728.0}, {"member": "CdI2 in P3m1, COD 2106204", "note": "Its crystal is joined without end, and has no separate molecules. The series' name and static energies go by its monomer. A second DFT program, our DFT code, repeated 44 early crystals' static energies on the same structures. It differed by a mean 1.5% in r²SCAN+rVV10, but was always lower in rev-vdW-DF2: by 4 to 7% for compounds with carbon, and by up to 18% for halides.", "rev-vdW-DF2": 615.0, "r²SCAN-D4": 630.0, "r²SCAN+rVV10": 693.0, "PBE0-D4": 728.0}, {"member": "HgI2 in Cmc2_1, COD 1535615", "note": "A second DFT program, our DFT code, repeated 44 early crystals' static energies on the same structures. It differed by a mean 1.5% in r²SCAN+rVV10, but was always lower in rev-vdW-DF2: by 4 to 7% for compounds with carbon, and by up to 18% for halides.", "rev-vdW-DF2": 412.0, "r²SCAN-D4": 361.0, "r²SCAN+rVV10": 426.0, "PBE0-D4": 460.0}, {"member": "HgI2 in I4_1/acd, COD 2103471", "note": "Its crystal is joined without end, and has no separate molecules. The series' name and static energies go by its monomer. A second DFT program, our DFT code, repeated 44 early crystals' static energies on the same structures. It differed by a mean 1.5% in r²SCAN+rVV10, but was always lower in rev-vdW-DF2: by 4 to 7% for compounds with carbon, and by up to 18% for halides.", "rev-vdW-DF2": 404.0, "r²SCAN-D4": 352.0, "r²SCAN+rVV10": 408.0, "PBE0-D4": 462.0}, {"member": "HgI2 in I4_1/amd, COD 2103469", "note": "Its crystal is joined without end, and has no separate molecules. The series' name and static energies go by its monomer. A second DFT program, our DFT code, repeated 44 early crystals' static energies on the same structures. It differed by a mean 1.5% in r²SCAN+rVV10, but was always lower in rev-vdW-DF2: by 4 to 7% for compounds with carbon, and by up to 18% for halides.", "rev-vdW-DF2": 399.0, "r²SCAN-D4": 350.0, "r²SCAN+rVV10": 405.0, "PBE0-D4": 458.0}, {"member": "HgI2 in P4_2/nmc, COD 1541068", "note": "Its crystal is joined without end, and has no separate molecules. The series' name and static energies go by its monomer. The relaxed volume is unusually far from the measured one. A second DFT program, our DFT code, repeated 44 early crystals' static energies on the same structures. It differed by a mean 1.5% in r²SCAN+rVV10, but was always lower in rev-vdW-DF2: by 4 to 7% for compounds with carbon, and by up to 18% for halides.", "rev-vdW-DF2": 413.0, "r²SCAN-D4": 362.0, "r²SCAN+rVV10": 418.0, "PBE0-D4": 471.0}, {"member": "HgI2 in P4_2/nmc, COD 2103470", "note": "Its crystal is joined without end, and has no separate molecules. The series' name and static energies go by its monomer. One k-point may be too few for the crystal's vibrations (its gap is 2.0 eV, and their cell has forces of up to 0.08 eV/Å), so the entropy and its lowest modes are less sure. A second DFT program, our DFT code, repeated 44 early crystals' static energies on the same structures. It differed by a mean 1.5% in r²SCAN+rVV10, but was always lower in rev-vdW-DF2: by 4 to 7% for compounds with carbon, and by up to 18% for halides.", "rev-vdW-DF2": 416.0, "r²SCAN-D4": 362.0, "r²SCAN+rVV10": 419.0, "PBE0-D4": 472.0}], "agreement": {"margin": 5.0, "all methods": {"on_each_member's_sign": {"agree": 8, "disagree": 0}, "on_each_pair's_order": {"agree": 19, "disagree": 2, "too_close_to_tell": 7}}, "r²SCAN-D4 against rev-vdW-DF2": {"on_each_member's_sign": {"agree": 8, "disagree": 0}, "on_each_pair's_order": {"agree": 21, "disagree": 0, "too_close_to_tell": 7}, "mean_difference": -26.5, "mean_absolute_difference_as_percent_of_the_mean_size": 7.8, "mean_absolute_difference_in_changes_between_members_as_percent_of_their_mean_size": 32.0}, "r²SCAN+rVV10 against rev-vdW-DF2": {"on_each_member's_sign": {"agree": 8, "disagree": 0}, "on_each_pair's_order": {"agree": 21, "disagree": 0, "too_close_to_tell": 7}, "mean_difference": 33.4, "mean_absolute_difference_as_percent_of_the_mean_size": 6.9, "mean_absolute_difference_in_changes_between_members_as_percent_of_their_mean_size": 35.4}, "PBE0-D4 against rev-vdW-DF2": {"on_each_member's_sign": {"agree": 8, "disagree": 0}, "on_each_pair's_order": {"agree": 19, "disagree": 0, "too_close_to_tell": 9}, "mean_difference": 77.2, "mean_absolute_difference_as_percent_of_the_mean_size": 15.9, "mean_absolute_difference_in_changes_between_members_as_percent_of_their_mean_size": 28.4}}}]}